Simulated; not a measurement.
{"formula": "Ca2Cr2O5", "space_group": "Ima2", "property": "magnetic ground state among collinear orders", "method": {"name": "r²SCAN+U (U = 1 eV on Cr)", "program": "dft", "known_error": "On oxides and halides with a U in our tests, it told rightly whether a magnet has a net moment or is an antiferromagnet in 158 of 184, missed measured ordered moments by 0.3 μB on average, and gave an order to 10 of 11 that really have none. Its competing phases and elements may have used any of our builds. Put on one zero, their energies agreed within 0.13 meV per atom in nine of ten, but about one magnetic run in fifty ended in another state."}, "notes": ["The moments are spins alone, and a site's is that within a sphere whose radius is about 0.4 of its atom's shortest bond.", "A label such as Cr1 counts that element's sites, in the structure's order.", "In our tests on oxides, the gap in r²SCAN with a U missed measured ones by 0.5 eV on average, and was about as often too wide as too narrow."], "caution": "Some of these results are doubtful; see the notes after them.", "values": {"magnetic_order": "antiferromagnetic", "kind_of_order_is_decided_in_this_method": true, "net_moment_μB_per_formula_unit": 0.0, "site_moments_μB": {"Cr1": [2.35, -2.35], "Cr2": [2.23, -2.23]}, "list_of_orders": [{"order": "the ground state's order (spins opposed in all of the Cr2–Cr2 pairs at 3.36 Å, none of the Cr1–Cr2 pairs at 3.75 Å and all of the Cr1–Cr1 pairs at 3.85 Å)", "energy_meV_per_magnetic_atom": -37}, {"order": "spins opposed in none of the Cr2–Cr2 pairs at 3.36 Å, half of the Cr1–Cr2 pairs at 3.75 Å and all of the Cr1–Cr1 pairs at 3.85 Å", "energy_meV_per_magnetic_atom": -31}, {"order": "spins opposed in all of the Cr2–Cr2 pairs at 3.36 Å, half of the Cr1–Cr2 pairs at 3.75 Å and all of the Cr1–Cr1 pairs at 3.85 Å", "energy_meV_per_magnetic_atom": -25}, {"order": "spins opposed in all of the Cr2–Cr2 pairs at 3.36 Å, all of the Cr1–Cr2 pairs at 3.75 Å and all of the Cr1–Cr1 pairs at 3.85 Å", "energy_meV_per_magnetic_atom": -7.7}, {"order": "parallel spins", "energy_meV_per_magnetic_atom": 0}]}, "structure": {"cell": {"a": 14.945, "b": 5.521, "c": 5.341}, "sites": [["Ca", "8c", 0.1039, 0.0213, 0], ["Cr", "4a", 0, 0, 0.4953], ["Cr", "4b", 0.25, 0.5663, 0.0489], ["O", "4b", 0.25, 0.6197, 0.4026], ["O", "8c", 0.013, 0.7483, 0.2466], ["O", "8c", 0.1357, 0.0576, 0.4855]], "relaxed_in": "r²SCAN+U (U = 1 eV on Cr)", "starting_structure": "a calculated one from the Materials Project"}, "measured": ["The measured magnetic order is antiferromagnetic, at 10 K, by neutron diffraction, on a powder (Arevalo-Lopez and Attfield, Dalton Transactions, 2015).", "A real order can be non-collinear, or repeat over a longer distance than any of the few arrangements that are calculated."], "ground_state": {"method": "r²SCAN+U", "program": "dft", "energy_above_hull_meV_per_atom": 157}, "notes_on_the_results": {"notes": ["By their coarse meshes of k-points, the list's energies can be several meV off.", "Spins are opposed in all of the Cr2–Cr2 pairs at 3.35 Å and in none of the Cr1–Cr2 pairs at 3.76 Å. The spins form alternating (001) layers, 2.7 Å apart. The pairs that O bridges at over 140° are Cr–O–Cr at 3.76 Å (147°), all parallel; and Cr–O–Cr at 3.84 Å (168°), all opposed.", "This is the lowest state found from 12 collinear starts. The list's distances and energies, per Cr, are from rougher runs with fewer k-points, on the structure relaxed from parallel spins. With the two compared states relaxed and with the full k-points, this state lies 40 meV per Cr below parallel spins. The list leaves out further states, from −19.6 up.", "The electrons with a U may settle in several states, and this is the lowest that a search found in this cell."]}}